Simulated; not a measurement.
{"formula": "Ti6PdSe2", "space_group": "P-62m", "property": "Bader charges", "method": {"name": "r²SCAN, with Bader's analysis of the density", "program": "our DFT code", "known_error": "In our tests on over 100 crystals, our DFT code's and VASP's mean charges of an element differed by 0.01 e in the median, and by about 0.3 e at most, in perchlorates, where our DFT code's match a calculation with all the electrons."}, "notes": ["Sites are numbered by element in the order of the structure's list, and are given only where an element's atoms differ by 0.05 e or more.", "A Bader charge is not an oxidation state: in a salt it's usually smaller, and in an alloy it also counts how the atoms share the space.", "Our own script averages the atoms' charges, and gives any maximum of the density on a bond between two like atoms of a non-metal or metalloid to those atoms.", "Electrons between the atoms, as in an electride, count as an atom's unless the density has a maximum there."], "values": {"mean_charges_e": {"Ti": 0.97, "Pd": -2.36, "Se": -1.74}, "charges_of_unlike_sites_e": {"Ti1": 0.91, "Ti2": 1.04}, "mean_basin_volumes_Å3": {"Ti": 12.5, "Pd": 24.4, "Se": 23.2}}, "structure": {"cell": {"a": 6.975, "c": 3.465}, "sites": [["Ti", "3f", 0.4172, 0, 0], ["Ti", "3g", 0.7392, 0, 0.5], ["Pd", "1a", 0, 0, 0], ["Se", "2d", "1/3", "2/3", 0.5]], "relaxed_in": "r²SCAN", "starting_structure": "a calculated one from the Open Quantum Materials Database"}, "ground_state": {"method": "r²SCAN", "program": "our DFT code", "energy_above_hull_meV_per_atom": 76, "magnetic_order": "none"}, "run_times": {"this_property": ["Our DFT code, r²SCAN single point with Bader charges (9 atoms, 686 k-points): 29 s on 4 vCPUs (AMD EPYC)."]}}